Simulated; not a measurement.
{"formula": "Pd4PtCu3", "space_group": "Immm", "property": "plasma frequency and Fermi velocity", "method": {"name": "r²SCAN", "program": "The DFT code and BoltzTraP2 26.3.1", "known_error": "In our tests on 28 metals, its plasma frequencies missed the measured ones by 13% in the median and were mostly too high, most of all in the magnets Fe and FeSn, at 1.7 and 2.6 times the measured."}, "notes": ["BoltzTraP2 interpolated the bands from 2186 irreducible k-points. The sums over the Fermi surface are at 300 K, without spin–orbit coupling. The plasma frequency is Drude's, unscreened. All electrons are taken to have one mean free path λ, which isn't calculated. Correlations that make electrons heavier are left out."], "structure": {"cell": {"a": 2.824, "b": 4.386, "c": 17.756}, "sites": [["Pd", "4i", 0, 0, 0.2652], ["Pd", "4j", 0.5, 0, 0.1304], ["Pt", "2a", 0, 0, 0], ["Cu", "2c", 0.5, 0.5, 0], ["Cu", "4j", 0.5, 0, 0.3877]], "relaxed_in": "r²SCAN", "starting_structure": "a calculated one from the Alexandria database"}, "values": {"plasma_frequency_eV": 4.2, "rms_fermi_velocity_1e5_m_per_s": 3.42, "resistivity_times_mean_free_path_1e-16_ohm_m2": 11.4, "lowest_plasma_frequency_eV": 3.19, "highest_plasma_frequency_eV": 5.11, "resistivity_times_mean_free_path_along_best_axis_1e-16_ohm_m2": 7.94, "resistivity_times_mean_free_path_along_worst_axis_1e-16_ohm_m2": 17.3}, "ground_state": {"method": "r²SCAN", "program": "dft", "energy_above_hull_meV_per_atom": 51, "magnetic_order": "none"}, "notes_on_the_results": {"notes": ["The plasma frequency is 5.11 eV along a, 4.07 along b and 3.19 along c, with a root mean square of 4.20. On their own k-mesh, these sums have 0.79 states per eV and atom at the Fermi level.", "The resistivity times λ is 7.94 × 10⁻¹⁶ Ω m² along a, 12.6 along b and 17.3 along c, with a harmonic mean of 11.4.", "The remaining notes are on the crystal's structure and ground state.", "Another structure of this formula, one from Alexandria in space group Pmma, lies 28 meV per atom below the crystal."]}, "run_times": {"this_property": ["r²SCAN single point with band energies (8 atoms, 405 k-points, bands at 120 k-points): 26 s on 4 vCPUs (Intel Xeon).", "r²SCAN single point with band energies, 8 runs (8 atoms, 405 k-points): from 7 s to 35 s (both of those: bands at 320 k-points) on 16 vCPUs, summing to 1.7 min.", "BoltzTraP2, band interpolation and Boltzmann transport, 4 runs (8 atoms, 12 bands): from 15 s (120 irreducible k-points) to 46 s (2,186 irreducible k-points) on 4 vCPUs (AMD EPYC), summing to 95 s.", "Together these used 36 vCPU-minutes."]}}